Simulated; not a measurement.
{"formula": "Ca3MgIn", "space_group": "Cmcm", "property": "Bader charges", "method": {"name": "r²SCAN, with Bader's analysis of the density", "program": "our DFT code", "known_error": "In our tests on over 100 crystals, our DFT code's and VASP's mean charges of an element differed by 0.01 e in the median, and by about 0.3 e at most, in perchlorates, where our DFT code's match a calculation with all the electrons."}, "notes": ["Sites are numbered by element in the order of the structure's list, and are given only where an element's atoms differ by 0.05 e or more.", "A Bader charge is not an oxidation state: in a salt it's usually smaller, and in an alloy it also counts how the atoms share the space.", "Our own script averages the atoms' charges, and gives any maximum of the density on a bond between two like atoms of a non-metal or metalloid to those atoms.", "Electrons between the atoms, as in an electride, count as an atom's unless the density has a maximum there."], "structure": {"cell": {"a": 5.508, "b": 20.999, "c": 5.508}, "sites": [["Ca", "4c", 0, 0.0682, 0.25], ["Ca", "4c", 0, 0.2499, 0.25], ["Ca", "4c", 0, 0.4324, 0.25], ["Mg", "4c", 0, 0.6576, 0.25], ["In", "4c", 0, 0.8418, 0.25]], "relaxed_in": "r²SCAN", "starting_structure": "a calculated one from the Alexandria database"}, "values": {"mean_charges_e": {"Ca": 1.18, "Mg": -1.13, "In": -2.43}, "charges_of_unlike_sites_e": {"Ca1": 1.13, "Ca2": 1.26, "Ca3": 1.15}, "mean_basin_volumes_Å3": {"Ca": 19.1, "Mg": 44.1, "In": 57.9}}, "ground_state": {"method": "r²SCAN", "program": "our DFT code", "energy_above_hull_meV_per_atom": 47, "magnetic_order": "none"}, "run_times": {"this_property": ["Our DFT code, r²SCAN single point with Bader charges (10 atoms, 270 k-points): 29 s on 4 vCPUs (AMD EPYC)."]}}